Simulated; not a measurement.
{"guest": "Ge", "face": "NiSi(111)", "about": "Ge in place of Ni, from the face inwards. That bears on whether it gathers at the face of a growing film of NiSi, or is buried in it. The face was cut from the crystal with a = 5.16, b = 3.36, c = 5.60 Å, with Ni and Si outermost.", "method": "Plane-wave PAW DFT in VASP 6.6.1, with its usual datasets at 450 eV. rev-vdW-DF2 made the structures, from the proposals of the learned potential PET-MAD. RPBE, BEEF-vdW and r²SCAN+rVV10 are single points on those, with all lengths scaled to each one's own lattice. The face is an ideal one, in a small cell with no other defect, and energies are electronic unless they say otherwise. The slab is Ni36Si40, 10.7 Å thick with its lowest 26 atoms held, in a cell of 0.77 nm² by 24.3 Å. Its k-mesh is 2×3 shifted for structures and 4×5 shifted for energies, which are extrapolated from a Gaussian smearing of 0.2 eV, and have a dipole correction. The slab's runs have no spin, and each state was tested for a magnet from one start in rev-vdW-DF2. As the clean slab relaxed, an atom moved by 0.33 Å from the ideal cut. Against rev-vdW-DF2's, lengths are +1.0% in RPBE, +0.5% in BEEF-vdW, -0.8% in r²SCAN+rVV10. The guest is counted from solid Ge, and the atom that it replaces from ferromagnetic solid Ni, which needn't be in equilibrium with this compound.", "search": "One Ni atom was replaced in each of 4 of its planes. At each site, PET-MAD relaxed 32 starts up to 1.5 Å off the site, and DFT the lowest one or two that stayed within 2.4 Å of it and left the other atoms on theirs. Any structure in which whole planes of the film had slid was set aside, even if lower, since these values are for the unfaulted film. The guest may be lower between the atoms, on top of the face, or where a neighbour has filled the site, none of which is sought here, and nor is any barrier.", "known_errors": ["Our check against measurements, mostly quoted ones, had only lone atoms in pure metals, with no halogen and only two on a lattice site. It added the interstitials' zero-point energies. For the deepest H's energy against the enthalpy of solution in the bulk, in 14 cases (H), rev-vdW-DF2 was off by a mean 0.11 eV (24% of their mean size), and by 21% in the changes between them, which met our mark. The first figure is 42% in RPBE, 52% in BEEF-vdW and 23% in r²SCAN+rVV10. For the face's state against the deepest, beside the enthalpy of segregation, in 15 cases (C, S, Si and H), rev-vdW-DF2 was off by a mean 0.29 eV (23% of their mean size), and by 56% in the changes between them, which missed our mark. The first figure is 25% in RPBE, 25% in BEEF-vdW and 30% in r²SCAN+rVV10. Those on a lattice site were off by 0.70 eV (50%) and 0.75 eV (79%), against measurements that we had marked beforehand as weak.", "In random samples, the differences between a case's states and tops moved by a mean 0.01 eV (1% of their mean size) and at most 0.10 eV, in 174 cases, with two more k-points each way in rev-vdW-DF2. Lone atoms' formation energies then moved by a mean 0.01 eV (1% of their mean size) and at most 0.14 eV, in 171 cases. The Bader charges' grid wasn't tested.", "Our DFT code, a second code with its own datasets, differed on the energies between states and tops by a mean 0.02 eV (1% of their mean size) and at most 0.14 eV, in 122 cases, and in r²SCAN+rVV10 by a mean 0.02 eV (1% of their mean size) and at most 0.15 eV, in 122 cases. It didn't repeat the formation energies.", "On lattice sites, a larger slab moved those differences in rev-vdW-DF2 by a mean 0.11 eV (13% of their mean size) and at most 0.53 eV, in 18 cases, and the formation energies by a mean 0.09 eV (5% of their mean size) and at most 0.59 eV, in 20 cases.", "Between the atoms, a larger slab moved those differences in rev-vdW-DF2 by a mean 0.08 eV (4% of their mean size) and at most 0.37 eV, in 9 cases, and the formation energies by a mean 0.05 eV (4% of their mean size) and at most 0.20 eV, in 9 cases.", "With three times the starts, on the same potential, 1 of 119 states and 1 of 15 tops were new or over 0.05 eV lower."], "sites": [{"site_under_the_outermost_atoms_Å": 0.3, "the_guest_lies": "in the site", "formation_energy_eV": {"rev-vdW-DF2": 1.09, "RPBE": 1.08, "BEEF-vdW": 1.06, "r²SCAN+rVV10": 1.21, "range": "0.15 eV, 14% of their mean size", "signs": "agree"}, "energy_over_that_at_4.0_Å_eV": {"rev-vdW-DF2": -1.86, "RPBE": -1.79, "BEEF-vdW": -1.86, "r²SCAN+rVV10": -1.92, "range": "0.13 eV, 7% of their mean size", "signs": "agree"}, "in_rev-vdW-DF2": {"move_off_the_site_Å": 0.76, "height_over_the_clean_face's_outermost_atoms_Å": 0.42, "nearest_neighbours_Å": {"Si": [2.47, 2.55, 2.63, 2.8, 2.81], "Ni": [2.73]}, "bader_charge_e": -0.01, "largest_move_of_a_film_atom_Å": 0.43, "it_and_its_neighbours_Å": "Ge 0.00 0.00 0.42; Si -2.34 -0.48 -0.22; Si 0.52 2.39 -0.29; Si 2.58 -0.12 -0.10; Ni -1.90 1.68 -0.60; Si 0.62 -0.21 -2.31; Si 1.21 -2.30 -0.66"}}, {"site_under_the_outermost_atoms_Å": 0.5, "the_guest_lies": "in the site", "formation_energy_eV": {"rev-vdW-DF2": 0.83, "RPBE": 0.82, "BEEF-vdW": 0.8, "r²SCAN+rVV10": 0.88, "range": "0.08 eV, 10% of their mean size", "signs": "agree"}, "energy_over_that_at_4.0_Å_eV": {"rev-vdW-DF2": -2.12, "RPBE": -2.05, "BEEF-vdW": -2.12, "r²SCAN+rVV10": -2.24, "range": "0.19 eV, 9% of their mean size", "signs": "agree"}, "in_rev-vdW-DF2": {"move_off_the_site_Å": 0.26, "height_over_the_clean_face's_outermost_atoms_Å": -0.38, "nearest_neighbours_Å": {"Ni": [2.48, 2.63, 2.71], "Si": [2.58, 2.59, 2.71, 2.76]}, "bader_charge_e": 0.04, "largest_move_of_a_film_atom_Å": 1.32, "it_and_its_neighbours_Å": "Ge 0.00 0.00 -0.38; Ni 2.09 -1.32 -0.32; Si 0.18 0.79 -2.83; Si -2.57 0.23 -0.59; Ni 0.18 -1.50 -2.53; Ni 0.96 2.37 -1.27; Si 2.53 0.95 -0.13; Si -0.92 2.48 0.43"}}, {"site_under_the_outermost_atoms_Å": 1.7, "the_guest_lies": "in the site", "formation_energy_eV": {"rev-vdW-DF2": 2.29, "RPBE": 2.33, "BEEF-vdW": 2.34, "r²SCAN+rVV10": 2.47, "range": "0.18 eV, 8% of their mean size", "signs": "agree"}, "energy_over_that_at_4.0_Å_eV": {"rev-vdW-DF2": -0.66, "RPBE": -0.54, "BEEF-vdW": -0.57, "r²SCAN+rVV10": -0.65, "range": "0.12 eV, 20% of their mean size", "signs": "agree"}, "in_rev-vdW-DF2": {"move_off_the_site_Å": 0.48, "height_over_the_clean_face's_outermost_atoms_Å": -1.26, "nearest_neighbours_Å": {"Si": [2.48, 2.51, 2.58, 2.63, 2.64, 2.81], "Ni": [2.53, 2.58, 2.67]}, "bader_charge_e": -0.13, "largest_move_of_a_film_atom_Å": 0.58, "it_and_its_neighbours_Å": "Ge 0.00 0.00 -1.26; Si 0.58 1.93 0.18; Si 1.56 0.04 -3.23; Ni 2.11 -1.39 -1.37; Si 0.20 -1.83 0.54; Ni -2.00 -1.32 -0.30; Si -2.04 1.02 0.06; Si -1.55 1.47 -2.82; Ni 0.73 2.22 -2.56; Si -1.83 -1.73 -2.52"}}, {"site_under_the_outermost_atoms_Å": 4.0, "the_guest_lies": "in the site", "formation_energy_eV": {"rev-vdW-DF2": 2.95, "RPBE": 2.87, "BEEF-vdW": 2.91, "r²SCAN+rVV10": 3.13, "range": "0.26 eV, 9% of their mean size", "signs": "agree"}, "in_rev-vdW-DF2": {"move_off_the_site_Å": 0.09, "height_over_the_clean_face's_outermost_atoms_Å": -3.91, "nearest_neighbours_Å": {"Si": [2.46, 2.47, 2.48, 2.55, 2.58, 2.62], "Ni": [2.6, 2.62, 2.72, 2.87]}, "bader_charge_e": -0.15, "largest_move_of_a_film_atom_Å": 0.27, "it_and_its_neighbours_Å": "Ge 0.00 0.00 -3.91; Si -0.94 -1.73 -5.39; Si -1.82 -0.07 -2.24; Si 1.41 -1.53 -2.58; Si -0.69 1.58 -5.79; Si 1.68 1.74 -3.00; Ni 1.65 1.33 -5.42; Si 1.83 -1.00 -5.49; Ni -0.95 -2.24 -2.93; Ni -2.32 1.40 -4.15; Ni -0.09 1.60 -1.53"}}], "doubts": ["Some of these results are doubtful; see the notes after them."], "notes_on_the_results": {"doubts": ["The state at 0.5 Å has one of the film's atoms 1.3 Å off its site, so its energy includes that rearrangement.", "The state at 1.7 Å isn't the lowest that was found. A structure with the guest over 2.4 Å from the site lies 1.42 eV lower, in rev-vdW-DF2 on the structures' mesh, and such structures weren't sought for themselves."]}, "run_times": ["rev-vdW-DF2 single points on a crystal at several volumes in VASP, 3 runs (1 to 8 atoms): 356 to 1,259 s each on 16 vCPUs (AMD EPYC).", "RPBE single points on a crystal at several volumes in VASP, 3 runs (1 to 8 atoms): 40 to 200 s each on 16 vCPUs (AMD EPYC).", "BEEF-vdW single points on a crystal at several volumes in VASP, 3 runs (1 to 8 atoms): 380 to 592 s each on 16 vCPUs (AMD EPYC).", "r²SCAN+rVV10 single points on a crystal at several volumes in VASP, 3 runs (1 to 8 atoms): 106 to 719 s each on 16 vCPUs (AMD EPYC).", "a search with the learned potential PET-MAD, 5 runs (76 atoms): 57 to 145 s each on 16 vCPUs (AMD EPYC, Intel Xeon).", "rev-vdW-DF2 relaxation of a slab in VASP, with the learned potential PET-MAD choosing the steps, 8 runs (76 atoms): 367 to 1,153 s each on 16 vCPUs (AMD EPYC, Intel Xeon).", "rev-vdW-DF2 single point on a slab in VASP, with Bader's charges by critic2, 6 runs (76 atoms): 686 to 1,100 s each on 16 vCPUs (AMD EPYC, Intel Xeon).", "RPBE, BEEF-vdW and r²SCAN+rVV10 single points on a slab in VASP, 5 runs (76 atoms): 3,574 to 7,085 s each on 16 vCPUs (AMD EPYC, Intel Xeon).", "rev-vdW-DF2 test for spin in VASP, 5 runs (76 atoms): 4,337 to 6,287 s each on 16 vCPUs (AMD EPYC)."]}